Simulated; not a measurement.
{"formula": "Sr2PdPt3Al4", "space_group": "P-4m2", "property": "optical response and colour of a metal", "method": {"name": "r²SCAN", "program": "dft", "known_error": "In our tests on 21 metals, its reflectance near 633 nm missed the measured one by 4 percentage points in the median, but by 19 to 28 in copper, TiN and AuAl₂, and in an earlier test by 38 in VN."}, "notes": ["The spectrum is that of independent particles, without local fields or spin–orbit coupling. The free electrons' damping isn't calculated, but taken as 0.1 eV. The transitions between bands are smeared by 0.1 eV, and their lifetimes, which would smooth peaks and dips, are left out.", "A reflectance is a flat surface's at normal incidence, and the colour is that of its mirror reflection in daylight. They and ε are means over polarisations. The film is free-standing and has that mean ε, and the sunlight is AM1.5G. The sphere is far smaller than the wavelength, and a value for a range is a mean over photon energy. The dip is the lowest clear local minimum from 390 to 750 nm, and its place is only rough.", "The lowest plasmon is taken as the first energy at which ε₁ rises through zero with an ε₂ under 2, or under 5 if that zero is sharp. The strongest peak of energy loss can lie far higher. Over 8 eV ε₁ often grazes zero, so the plasmon can be many eV wide, and another zero could have counted. Its energy hasn't been tested against measurement."], "values": {"unscreened_plasma_energy_of_free_electrons_eV": 4.61, "least_unscreened_plasma_energy_over_polarisations_eV": 3.45, "polarisation_of_plasmon_and_onset": "across c", "lowest_plasmon_eV": 12.16, "interband_onset_eV": null, "reflectance_percent": {"450 nm": 61, "550 nm": 65, "633 nm": 66, "650 nm": 67}, "permittivity_at_633_nm": {"ε1": -11, "ε2": 13}, "dip_in_reflectance": {"wavelength_nm": 390, "reflectance_percent": 36}, "interband_ε2": {"0.5 eV": 97, "0.75 eV": 51, "1 eV": 37, "1.25 eV": 29, "1.5 eV": 19, "2 eV": 13, "3 eV": 4.7, "5 eV": 4.7}, "plasmonic_quality_−ε1/ε2_at_633_nm": 0.82, "colour_CIELAB": {"L*": 84, "a*": -2, "b*": 5, "C*": 5}, "sunlight_absorbed_by_an_opaque_piece_percent": 31, "daylight_through_a_10_nm_film_percent": 34, "width_of_hyperbolic_range_eV": 0.0, "absorption_of_a_small_sphere_in_water_um2_per_um3": {"400 to 700 nm": 31, "700 to 1350 nm": 4.6}, "mean_interband_ε2_from_800_to_2500_nm": 42}, "structure": {"cell": {"a": 4.425, "c": 10.093}, "sites": [["Sr", "2g", 0, 0.5, 0.2445], ["Pd", "1a", 0, 0, 0], ["Pt", "1b", 0.5, 0.5, 0], ["Pt", "2g", 0, 0.5, 0.6288], ["Al", "1c", 0.5, 0.5, 0.5], ["Al", "1d", 0, 0, 0.5], ["Al", "2g", 0, 0.5, 0.8806]], "relaxed_in": "r²SCAN", "starting_structure": "a calculated one from the Alexandria database"}, "ground_state": {"method": "r²SCAN", "program": "dft", "energy_above_hull_meV_per_atom": 0, "magnetic_order": "none"}, "notes_on_the_results": {"notes": ["The free electrons' plasma energy is 4.61 eV (5.1 across c and 3.4 along c). The plasmon is given for light polarised across c, where the crystal conducts best. That polarisation's ε₁ first rises through zero at 4.82 eV, but with an ε₂ of 3.8 that is too damped to count as a plasmon. With such a loss a zero counts only if its width is under a fifth of its energy, and this one's width is 2.89 eV. The lowest zero that is sharp, or has little loss, is the plasmon at 12.16 eV.", "Up to 8 eV, the mean ε₂ of the transitions between bands has local peaks of 6.8 at 3.5 eV and 5.1 at 5.6 eV. For light polarised across c, the ε₂ of the transitions between bands is already over 1 at 0.3 eV, the lowest energy that is looked at, so no onset is given. A clear window, in which it stays under 1 just above the plasmon, is looked for only where the plasmon lies under 5 eV.", "At 633 nm, by axis, ε is −7.8 + 12i across c and −17 + 15i along c. Depending on the polarisation, it reflects 62% across c and 75% along c, a contrast of 13 points.", "Between 0.5 and 5 eV, a small sphere of it in water absorbs with its most prominent peak at 2.94 eV, where its cross-section for each volume is 71 μm² per μm³ and ε is −3.3 + 3.1i for the polarisation that absorbs most. The sphere's plasmon needs ε₁ near −3.5 and a small ε₂.", "From 4.17 eV to 4.82 eV, ε₁ is negative for one polarisation and positive for another, and that is the widest of several such stretches. But to count as hyperbolic it has to be larger in size than ε₂ in both, and no such range is 0.05 eV wide. Within that stretch it comes nearest at 4.48 eV, where ε is −1.1 + 3.8i across c and 1.2 + 4.5i along c."]}, "run_times": {"this_property": ["r²SCAN single point with independent-particle optics (10 atoms, 294 k-points, 88 empty bands): 32 min on 4 vCPUs (AMD EPYC)."]}}